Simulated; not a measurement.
{"formula": "Y6BiSe5", "space_group": "C2/m", "property": "plasma frequency and Fermi velocity", "method": {"name": "r²SCAN+rVV10", "program": "The DFT code and BoltzTraP2 26.3.1", "known_error": "In our tests on 28 metals, its plasma frequencies missed the measured ones by 13% in the median and were mostly too high, most of all in the magnets Fe and FeSn, at 1.7 and 2.6 times the measured."}, "notes": ["BoltzTraP2 interpolated the bands from 4319 irreducible k-points. The sums over the Fermi surface are at 300 K, without spin–orbit coupling. The plasma frequency is Drude's, unscreened. All electrons are taken to have one mean free path λ, which isn't calculated. Correlations that make electrons heavier are left out."], "values": {"plasma_frequency_eV": 3.7, "rms_fermi_velocity_1e5_m_per_s": 5.47, "resistivity_times_mean_free_path_1e-16_ohm_m2": 21.0, "lowest_plasma_frequency_eV": 3.26, "highest_plasma_frequency_eV": 3.91, "resistivity_times_mean_free_path_along_best_axis_1e-16_ohm_m2": 19.2, "resistivity_times_mean_free_path_along_worst_axis_1e-16_ohm_m2": 25.6}, "structure": {"cell": {"a": 7.136, "b": 12.372, "c": 7.174, "beta": 109.49}, "sites": [["Y", "4i", 0.2608, 0, 0.7395], ["Y", "8j", 0.2379, 0.3273, 0.7338], ["Bi", "2a", 0, 0, 0], ["Se", "2d", 0, 0.5, 0.5], ["Se", "4g", 0, 0.332, 0], ["Se", "4h", 0, 0.1603, 0.5]], "relaxed_in": "r²SCAN+rVV10", "starting_structure": "a calculated one from the Alexandria database"}, "ground_state": {"method": "r²SCAN+rVV10", "program": "dft", "energy_above_hull_meV_per_atom": 17, "magnetic_order": "none"}, "notes_on_the_results": {"notes": ["The plasma frequency is 3.91 eV normal to the bc plane, 3.90 along b and 3.26 along c, with a root mean square of 3.70. On their own k-mesh, these sums have 0.44 states per eV and atom at the Fermi level.", "The resistivity times λ is 19.2 × 10⁻¹⁶ Ω m² at 5° from the normal to the bc plane, 19.3 along b and 25.6 at 5° from c, with a harmonic mean of 21.0."]}, "run_times": {"this_property": ["r²SCAN+rVV10 single point with band energies, 11 runs (12 atoms, 180 k-points): from 16 s (bands at 88 k-points) to 70 s (bands at 1,440 k-points) on 16 vCPUs (AMD EPYC), summing to 7.6 min.", "BoltzTraP2, band interpolation and Boltzmann transport, 4 runs (12 atoms, 6 bands): from 4 s (88 irreducible k-points) to 10 s (1,550 irreducible k-points) on 4 vCPUs (AMD EPYC), summing to 23 s.", "BoltzTraP2, band interpolation and Boltzmann transport (12 atoms, 6 bands, 4,319 irreducible k-points): 54 s on 32 vCPUs (AMD EPYC).", "Together these used 2.5 vCPU-hours."]}}